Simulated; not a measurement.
{"formula": "Rb3Ag2HgF9", "space_group": "P-3m1", "property": "relaxed structure and formation energy", "method": {"name": "r²SCAN", "program": "dft", "known_error": "On oxides and halides in our tests, it missed measured formation enthalpies by 0.07 eV per atom and volumes by 1% on average. Its competing phases and elements may have used any of our builds. Put on one zero, their energies agreed within 0.13 meV per atom in nine of ten, but about one magnetic run in fifty ended in another state."}, "notes": ["A learned potential took the relaxation's first steps, and DFT finished it. No distortion of lower symmetry was looked for, except any that an order of spins or orbitals brings, so the crystal may be unstable against one.", "The values with spin–orbit coupling rest on a further run, with no atom moved and the spins started along c. All the others leave it out.", "The hull is built from a list of measured and predicted phases of these elements, in the same method. Most of those were relaxed by a learned potential and then loosely by DFT, which in a few left the potential's cell as it was.", "In our tests the cohesive energies of 22 transition metals missed by 0.4 eV per atom on average, and a compound carries its elements' errors in proportion.", "A label such as Rb1 counts that element's sites, in the structure's order.", "The formation energy is relative to bcc Rb, fcc Ag, solid Hg and F₂ molecules.", "Our list of phases has no other structure of this formula, so none was compared.", "Without a U, r²SCAN can turn an insulating oxide or halide with moments into a metal.", "r²SCAN can give a metal moments that are too large, or that the real one lacks, and can choose the wrong order."], "caution": "Some of these results are doubtful; see the notes after them.", "structure": {"cell": {"a": 6.239, "c": 7.662}, "sites": [["Rb", "1a", 0, 0, 0], ["Rb", "2d", "1/3", "2/3", 0.332], ["Ag", "2d", "1/3", "2/3", 0.8408], ["Hg", "1b", 0, 0, 0.5], ["F", "3e", 0.5, 0, 0], ["F", "6i", 0.1686, 0.8314, 0.6729]], "relaxed_in": "r²SCAN", "before_relaxation": {"source": "a calculated one from the Alexandria database", "space_group": "P-3m1", "cell": {"a": 6.354, "c": 7.798}, "sites": [["Rb", "1a", 0, 0, 0], ["Rb", "2d", "1/3", "2/3", 0.3308], ["Ag", "2d", "1/3", "2/3", 0.84], ["Hg", "1b", 0, 0, 0.5], ["F", "3e", 0.5, 0, 0], ["F", "6i", 0.1685, 0.8315, 0.6721]]}}, "values": {"formation_energy_eV_per_atom": -2.09, "energy_above_hull_meV_per_atom": 13, "cohesive_energy_eV_per_atom": 3.18, "band_gap_eV": 0.0, "states_at_fermi_level_per_eV_per_atom": 0.09, "unenhanced_sommerfeld_coefficient_mJ_per_K2_per_mol_of_atoms": 0.22, "density_g_per_cm3": 5.42, "volume_Å3_per_atom": 17.22, "magnetic_order": "antiferromagnetic", "kind_of_order_is_decided_in_this_method": true, "net_moment_μB_per_formula_unit": 0.0, "formation_energy_with_spin_orbit_eV_per_atom": -2.088, "band_gap_with_spin_orbit_eV": 0.0, "states_at_fermi_level_with_spin_orbit_per_eV_per_atom": 0.11, "dimensions_of_bonding": 3, "is_polar": false, "nearest_neighbours_Å": {"Ag–F": 2.18, "Hg–F": 2.25, "Rb–F": 3.1}, "neighbours": {"Rb1": "12 F (6 at 3.10 and 6 at 3.12 Å) [RbF₁₂ cuboctahedron]", "Rb2": "12 F (9 at 3.12 and 3 at 3.16 Å) [RbF₁₂ cuboctahedron]", "Ag": "6 F (3 at 2.18 and 3 at 2.20 Å) [AgF₆ octahedron]", "Hg": "6 F at 2.25 Å [HgF₆ octahedron]", "F1": "2 Ag at 2.18 Å (180° apart) and 4 Rb at 3.12 Å", "F2": "1 Ag at 2.20 Å, 1 Hg at 2.25 Å (Ag–F–Hg 180°) and 4 Rb (1 at 3.10, 2 at 3.12 and 1 at 3.16 Å)"}, "shortest_distances_of_other_pairs_Å": {"Rb–Ag": 3.76, "Rb–Hg": 3.83}, "lowest_mixture_of_other_formulas": [{"formula": "RbAgF3", "space_group": "I4/mcm", "share_of_atoms": 0.667, "formation_energy_eV_per_atom": -2.067, "structure_is_from": "the Materials Project"}, {"formula": "RbHgF3", "space_group": "Pnma", "share_of_atoms": 0.333, "formation_energy_eV_per_atom": -2.174, "structure_is_by_analogy": true}], "energy_above_that_mixture_meV_per_atom": 13}, "notes_on_the_results": {"notes": ["The states at the Fermi level are averaged over about 0.1 eV. Its bands overlap so little that this average may be what gives it most of them, so they and the Sommerfeld coefficient are only rough.", "Through its 6 F, Ag shares corners with 3 Ag (Ag–F–Ag 180°) and 3 Hg. Through its 6 F, Hg shares corners with 6 Ag. That count leaves out Rb.", "The RbHgF₃ in the mixture lies 11 meV per atom below a measured form, which is in space group Pm-3m (COD 1527534).", "In its magnetic order, a distortion strains the crystal by up to 0.8% and shifts atoms by up to 0.03 Å, which is averaged out in the structure that is given. Before that averaging, Ag has 6 F at 2.15 to 2.22 Å.", "It has no gap, as the valence and conduction bands overlap, by at least 0.09 eV.", "With spin–orbit coupling it has no gap, as the valence and conduction bands overlap by at least 0.11 eV. Without it there is none, as they overlap by at least 0.09 eV. The two overlaps come from different k-points, so a change in them needn't all be the coupling's."]}, "run_times": {"relaxation_and_ground_state": ["The learned potential PET-MAD, first guess at the structure, which DFT may not use (15 atoms): 9 s on 4 vCPUs (AMD EPYC).", "r²SCAN single point, 6 runs (15 atoms): from 13 s (100 k-points, light settings) to 51 s (100 k-points, spin-polarised, light settings) on 4 vCPUs (Intel Xeon), summing to 2.6 min.", "r²SCAN single point, 9 runs: from 11 s (15 atoms, 448 k-points) to 68 s (30 atoms, 224 k-points, spin-polarised) on 16 vCPUs (Intel Xeon), summing to 3.5 min.", "r²SCAN relaxation, 5 runs (spin-polarised): from 23 s (15 atoms, 144 k-points, 4 steps) to 56 s (30 atoms, 72 k-points, 5 steps) on 16 vCPUs (Intel Xeon), summing to 2.8 min.", "r²SCAN single point with band energies, 3 runs (30 atoms, 224 k-points, spin-polarised): from 1.7 min (bands at 17 k-points) to 5.3 min (bands at 161 k-points) on 16 vCPUs (Intel Xeon), summing to 9.3 min.", "r²SCAN single point with density of states (30 atoms, 48 k-points, 384-point k-mesh for the density of states, spin-polarised): 2.1 min on 16 vCPUs (Intel Xeon).", "r²SCAN+SOC single point with density of states (30 atoms, 48 k-points, 384-point k-mesh for the density of states): 29 min on 16 vCPUs (Intel Xeon).", "r²SCAN+SOC single point with band energies (30 atoms, 48 k-points, bands at 14 k-points): 2.0 min on 16 vCPUs (Intel Xeon).", "Together these used 13 vCPU-hours."]}}